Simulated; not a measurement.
{"formula": "CaMg9Au3", "space_group": "C2/m", "property": "optical response and colour of a metal", "method": {"name": "r²SCAN", "program": "dft", "known_error": "In our tests on 21 metals, its reflectance near 633 nm missed the measured one by 4 percentage points in the median, but by 19 to 28 in copper, TiN and AuAl₂, and in an earlier test by 38 in VN."}, "notes": ["The spectrum is that of independent particles, without local fields or spin–orbit coupling. The free electrons' damping isn't calculated, but taken as 0.1 eV. The transitions between bands are smeared by 0.1 eV, and their lifetimes, which would smooth peaks and dips, are left out.", "A reflectance is a flat surface's at normal incidence, and the colour is that of its mirror reflection in daylight. They and ε are means over polarisations. The film is free-standing and has that mean ε, and the sunlight is AM1.5G. The sphere is far smaller than the wavelength, and a value for a range is a mean over photon energy.", "r²SCAN puts the filled d bands of Au too high, so any transitions from them begin too low, in a true metal by some tenths of an eV.", "The lowest plasmon is taken as the first energy at which ε₁ rises through zero with an ε₂ under 2, or under 5 if that zero is sharp. The strongest peak of energy loss can lie far higher. Over 8 eV ε₁ often grazes zero, so the plasmon can be many eV wide, and another zero could have counted. Its energy hasn't been tested against measurement."], "structure": {"cell": {"a": 5.655, "b": 13.895, "c": 7.504, "beta": 112.48}, "sites": [["Ca", "2a", 0, 0, 0], ["Mg", "2d", 0, 0.5, 0.5], ["Mg", "8j", 0.1152, 0.3899, 0.2122], ["Mg", "8j", 0.1613, 0.1762, 0.3355], ["Au", "2c", 0, 0, 0.5], ["Au", "4e", 0.25, 0.25, 0]], "relaxed_in": "r²SCAN", "starting_structure": "a calculated one from the Alexandria database"}, "values": {"unscreened_plasma_energy_of_free_electrons_eV": 5.08, "least_unscreened_plasma_energy_over_polarisations_eV": 4.84, "polarisation_of_plasmon_and_onset": "none, as they are those of the mean ε", "lowest_plasmon_eV": 10.34, "interband_onset_eV": null, "reflectance_percent": {"450 nm": 70, "550 nm": 75, "633 nm": 77, "650 nm": 77}, "permittivity_at_633_nm": {"ε1": -17, "ε2": 13}, "interband_ε2": {"0.5 eV": 140, "0.75 eV": 74, "1 eV": 37, "1.25 eV": 26, "1.5 eV": 18, "2 eV": 12, "3 eV": 6.0, "5 eV": 2.6}, "plasmonic_quality_−ε1/ε2_at_633_nm": 1.4, "colour_CIELAB": {"L*": 89, "a*": 0, "b*": 4, "C*": 4}, "sunlight_absorbed_by_an_opaque_piece_percent": 21, "daylight_through_a_10_nm_film_percent": 30, "width_of_hyperbolic_range_eV": 0.0, "absorption_of_a_small_sphere_in_water_um2_per_um3": {"400 to 700 nm": 18, "700 to 1350 nm": 2.7}, "mean_interband_ε2_from_800_to_2500_nm": 51}, "ground_state": {"method": "r²SCAN", "program": "dft", "energy_above_hull_meV_per_atom": 81, "magnetic_order": "none"}, "notes_on_the_results": {"notes": ["The free electrons' plasma energy is 5.08 eV (5.2 at 27° from c, 5.2 at 49° from a and 4.8 along b). With the transitions between bands, the lowest plasmon lies at 10.34 eV, where the mean ε₁ rises through zero and ε₂, with the free electrons' part, is 0.81.", "The mean ε₂ of the transitions between bands is already over 1 at 0.3 eV, the lowest energy that is looked at, so no onset is given. A clear window, in which it stays under 1 just above the plasmon, is looked for only where the plasmon lies under 5 eV.", "At 633 nm, depending on the polarisation, the reflectance runs from 76 to 78%, a contrast of 2 points.", "The absorption of a small sphere of it in water has no strong, clear peak between 0.5 and 5 eV, but rises to 183 μm² per μm³ by 5 eV. The sphere's plasmon needs ε₁ near −3.5 and a small ε₂."]}, "run_times": {"this_property": ["r²SCAN single point with independent-particle optics (13 atoms, 240 k-points, 164 bands, k·p interpolation between the k-points): 69 s on 16 vCPUs (AMD EPYC)."]}}